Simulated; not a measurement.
{"formula": "Tl2TaCl4F2", "space_group": "C2/m", "property": "Bader charges", "method": {"name": "r²SCAN+rVV10, with Bader's analysis of the density", "program": "our DFT code", "known_error": "In our tests on over 100 crystals, our DFT code's and VASP's mean charges of an element differed by 0.01 e in the median, and by about 0.3 e at most, in perchlorates, where our DFT code's match a calculation with all the electrons."}, "notes": ["A Bader charge is not an oxidation state: in a salt it's usually smaller, and in an alloy it also counts how the atoms share the space.", "Our own script averages the atoms' charges, and gives any maximum of the density on a bond between two like atoms of a non-metal or metalloid to those atoms.", "The values leave out spin–orbit coupling.", "The remaining notes are on the crystal's structure and ground state.", "Without a U, the gap in r²SCAN+rVV10 of a compound with moments on an open d shell can be several times too narrow.", "With spin–orbit coupling a gap in r²SCAN+rVV10 is usually too narrow, so it needn't be nearer the real one than the gap without.", "The magnetic orders were compared without spin–orbit coupling, which is strong on Ta, and can change which is lowest.", "r²SCAN+rVV10 can choose the wrong magnetic order, or give one to a crystal that really has none."], "structure": {"cell": {"a": 8.517, "b": 10.04, "c": 6.577, "beta": 129.91}, "sites": [["Tl", "4g", 0, 0.2721, 0], ["Ta", "2c", 0, 0, 0.5], ["Cl", "4h", 0, 0.2437, 0.5], ["Cl", "4i", 0.2048, 0, 0.9813], ["F", "4i", 0.2477, 0, 0.5536]], "relaxed_in": "r²SCAN+rVV10", "starting_structure": "a calculated one, made by putting other elements into a structure from the Materials Project or the Crystallography Open Database and relaxing it with the learned potential PET-OMat"}, "values": {"mean_charges_e": {"Tl": 0.79, "Ta": 2.49, "Cl": -0.66, "F": -0.71}, "mean_basin_volumes_Å3": {"Tl": 29.0, "Ta": 11.5, "Cl": 28.2, "F": 16.2}}, "ground_state": {"method": "r²SCAN+rVV10", "program": "our DFT code", "energy_above_hull_meV_per_atom": 21, "magnetic_order": "antiferromagnetic"}, "notes_on_the_results": {"notes": ["The remaining notes are on the crystal's structure and ground state.", "The crystal's strongest bonds, judged by their lengths, formed chains before its relaxation, and now form a three-dimensional network."]}, "run_times": {"this_property": ["Our DFT code, r²SCAN+rVV10 single point with Bader charges (18 atoms, 96 k-points, spin-polarised): 31 s on 16 vCPUs (Intel Xeon)."]}}